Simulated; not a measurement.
{"formula": "Na4CrTi3S8", "space_group": "R3m", "property": "refractive index and optical absorption", "method": {"name": "r²SCAN by independent particles, moved to HSE06's gap, without excitons, local fields, phonons or spin–orbit coupling", "program": "dft", "known_error": "We have no test on magnets, and in our tests on 54 other crystals with direct gaps over 1.2 eV, it missed the refractive index measured below the gap by 3% on average."}, "notes": ["HSE06 can open a false gap in a magnetic chalcogenide, pnictide or intermetallic compound of V, Cr, Fe, Co or Ni that is really a metal, or make a real gap far too wide: in one of our tests three times the measured one.", "The onsets share the error of HSE06's gap. In our tests on 44 magnetic insulators of 3d metals, HSE06 missed the measured gap, mostly an edge of absorption, by 0.7 eV on average, and was usually too wide.", "Coordinates of k are in the reciprocal axes of the conventional cell.", "The remaining notes are on the crystal's structure and ground state.", "r²SCAN can choose the wrong magnetic order, or give one to a crystal that really has none."], "caution": "Some of these results are doubtful; see the notes after them.", "structure": {"cell": {"a": 7.156, "c": 19.735}, "sites": [["Na", "3a", 0, 0, 0], ["Na", "9b", 0.1597, 0.8403, 0.3279], ["Cr", "3a", 0, 0, 0.4962], ["Ti", "9b", 0.154, 0.846, 0.8292], ["S", "3a", 0, 0, 0.2275], ["S", "3a", 0, 0, 0.7519], ["S", "9b", 0.1641, 0.8359, 0.5674], ["S", "9b", 0.1698, 0.8302, 0.095]], "relaxed_in": "r²SCAN", "starting_structure": "a calculated one from the Alexandria database"}, "values": {"refractive_index_at_long_wavelengths": 2.76, "electronic_permittivity": 7.64, "refractive_index_at_589_nm": 3.16, "refractive_index_at_589_nm_by_polarisation": {"across c": 3.54, "along c": 2.36}, "birefringence_at_long_wavelengths": 0.637, "birefringence_at_589_nm": 1.179, "abbe_number": null, "onset_of_direct_absorption_at_1_per_μm_eV": 1.64, "onset_above_band_gap_eV": 0.4, "onset_of_direct_absorption_at_10_per_μm_eV": 2.0, "direct_absorption_at_589_nm_per_μm": 29, "efficiency_of_an_ideal_solar_cell_0.5_μm_thick_by_direct_absorption_percent": 20.8}, "ground_state": {"method": "r²SCAN", "program": "dft", "energy_above_hull_meV_per_atom": 12, "magnetic_order": "ferrimagnetic"}, "notes_on_the_results": {"notes": ["Every transition is moved up by 1.28 eV, which makes the least direct gap 1.62 eV, as in HSE06. The band gap in HSE06 is 1.23 eV, and without phonons nothing is absorbed between the two. The calculated cell is nearly 4 copies of a smaller one, whose bands it folds together, so the least direct gap here may be an indirect gap of that smaller cell.", "The transition across r²SCAN's least direct gap, at the zone-boundary point k = (0, 0.5, 1) in this cell's folded zone, is forbidden or nearly so: its Kane energy 2|p|²/m is under 0.01 eV. The first transition at that point whose mean Kane energy is 1 eV or more lies 2.04 eV higher.", "The polarisations' onsets lie close together: their spread, from where one reaches 1 per μm to where all do, is 0.02 eV.", "Up to 9 eV, the mean ε₂, smoothed by 0.1 eV, has peaks of 9.7 at 2.4 eV, 4.5 at 3.7 eV and 9.2 at 5.8 eV.", "Light of 589 nm lies above the direct gap, so the index there is the real part of a complex one, which we haven't tested and which can change fast with the wavelength. The mean index doesn't rise from 656 nm to 486, where it is 3.41 and 2.28, so it has no Abbe number.", "Sunlight (AM1.5G) offers 38.3 mA/cm² above the band gap of 1.23 eV, of which a film 500 nm thick on a mirror, with no reflection at its front, absorbs 24.3 by direct transitions. With only the radiative loss of a perfect absorber with that gap, a film's efficiency would be 20.8%. That is as uncertain as the absorption near the edge.", "The shift exceeds the gap that it corrects, so the strength of the absorption near the edge is uncertain. Where that absorption is strong, the index is uncertain too, even at long wavelengths. In a magnet one shift for all transitions is crude, and those within an ion's own shell, which colour many such crystals, are missing.", "The remaining notes are on the crystal's structure and ground state.", "The crystal's relaxation began in space group R-3m with 16 atoms in the primitive cell, and didn't keep that symmetry.", "Against the structure on which the magnetic orders were first compared, the lowest one's relaxation shifts atoms by up to 0.16 Å.", "Calculated moments can open a gap as narrow as this crystal's in one that is really a metal, as r²SCAN's do in TaSe₂, though a real gap may also be wider."]}, "run_times": {"this_property": ["HSE06 single point with band energies (16 atoms, 3×3×3 k-mesh, bands at 8 k-points, spin-polarised): 2.6 min on 16 vCPUs (Intel Xeon).", "r²SCAN single point with independent-particle optics (16 atoms, 135 k-points, 145 bands, k·p interpolation between the k-points, spin-polarised): 41 s on 16 vCPUs (AMD EPYC).", "r²SCAN single point with independent-particle optics (16 atoms, 135 k-points, 1 k-point for the optics, 40 empty bands, spin-polarised): 73 s on 16 vCPUs (Intel Xeon).", "Together these used 72 vCPU-minutes."]}}